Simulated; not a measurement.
{"step": "SiH3Cl* → SiH3* + Cl*", "covered_by": "acac*, 5 in the cell, or 3.4 a nm²", "abbreviations": {"acac": "acetylacetonate, C5H7O2"}, "face": "CoSi₂(111)", "about": "Part of a network of reactions for the thermal atomic layer deposition of CoSi2 on itself. The slab was cut from the crystal at rev-vdW-DF2's lattice (a = 5.349 Å), and is 10.7 Å thick, with its lowest 50% of atoms held and Si outermost. In rev-vdW-DF2 it had the lowest surface energy of 18 endings of 9 low-index faces that aren't polar, each in its smallest cell, at chemical potentials midway between those of the film's equilibria with its two neighbouring solids. In rev-vdW-DF2's tests of this slab with Cl, CO and an adatom, a finer k-mesh than the energies' moved an energy of adsorption by up to 0.02 eV (1.6%), a wider cell (where the site was the same) by 0.01 eV (1.2%), and more held layers by 0.09 eV (7.5%), where the percentages are of those energies' mean size.", "method": "Plane-wave PAW DFT in our DFT code. rev-vdW-DF2 made the structures and vibrations, from starts that learned potentials proposed, and r²SCAN+rVV10, optB88-vdW and RPBE are single points on those structures. optB88-vdW is close kin to rev-vdW-DF2, so their agreement shows little. RPBE has no dispersion, so it binds large fragments too weakly, to the slab and to each other. A star marks what is adsorbed. Energies are electronic, with no zero-point energy unless they say so. PET-MAD ran with D3 dispersion. The slab is Co48Si96, with its lowest 72 atoms held, in a cell of 1.49 nm² by 32.5 Å, with a dipole correction. Its k-mesh is 2×2 shifted for structures and 3×3 shifted for energies, which are extrapolated from a Gaussian smearing of 0.2 eV. Each energy had a search for lower electronic states. rev-vdW-DF2's also tested for a magnet, and the other methods have spin only where it found one. In a bond or a structure the slab's atoms are marked (s) and the layer's (l), and z is from the slab's highest atom under the layer alone. Atoms count as bonded within 1.22 times the sum of their covalent radii plus 0.1 Å, and hollows of different stacking aren't told apart. Wavenumbers are with the slab held still, so by the reduced mass the stretch of a bond to one of its atoms is too low, by up to about half where that atom is much the lighter. The layer is held still too, so the stretch of a heavy atom's bond to one of its light atoms can be several times too low. The layer's copies are spectators, and whatever the equation names is added to them. Every structure has that same count, which stay whole on the slab but are arranged anew, and its energy is taken against the layer alone, as its own search arranged it, which needn't be the lowest way. What is added can squeeze the spectators into the rest of a small cell, which can cost more than on a wide face at this coverage. Only a metal atom that is added, bare or in a complex, may bond to spectators, and not if one of its ligands is their like. Any other bond to one counts as another species, and so as another step. Whether such a layer would form, or last at a process's temperature, isn't tested here. Each reactant and product is at its lowest found, in a cell of its own with the whole layer. But SiH3Cl* was sought by landing the free molecule, so a lower form may lie behind a barrier. A path may pass through such a form, and the values still count from the given one.", "the_layer_alone_in_rev-vdW-DF2": {"copies_by_their_bonds": {"O to 1 Si (×2)": 5}}, "search": "The learned potential PET-MAD began 18 scans and 40 guesses with the bonds half made, tried tops in 112 further arrangements of the spectators, and refined the lowest. DFT tried 1 of its lowest paths, and a lower one may exist. Moves between sites, of the spectators too, are taken to be faster than the step.", "known_errors": ["Against 15 barriers of small molecules on Ru, Rh, Ir and NiAl, derived from measurements (three are those of functionals that match molecular beams, one of them RPBE), the mean absolute error was 0.41 eV (46% of the mean size) in rev-vdW-DF2, 0.50 (55%) in r²SCAN+rVV10, 0.35 (39%) in optB88-vdW and 0.16 (18%) in RPBE. On average rev-vdW-DF2 put the 7 from the gas 0.56 eV (77%) too low, the 5 splittings on the surface 0.29 eV (31%) too low and the 3 recombinations 0.28 eV (22%) too high. In rev-vdW-DF2, 29 differences between them of over 0.2 eV (0.87 on average) were 58% off, and 86% had the right sign. So rev-vdW-DF2 missed our pass mark (0.2 eV and 25%, with differences under 50% off and 85% right in sign). RPBE met it. Trends between faces are barely tested. No measured case had a halogen, a precursor or a large ligand, or was on Mo or a silicide.", "That check is of clean faces. Among spectators only two values were checked, water's binding among O on Ru and CO's barrier to burning among O on Rh (with 0.44 of a layer, against the measured 0.5), and the mean absolute error was 0.18 eV (20% of the mean size) in rev-vdW-DF2, 0.33 (37%) in r²SCAN+rVV10, 0.18 (21%) in optB88-vdW and 0.27 (30%) in RPBE. These are too few for a pass.", "A lower arrangement may exist. A fragment that is no step's reactant has seldom had such a start.", "Of 161 random states and tops on covered faces, a search twice as long from another seed found one lower by over 0.1 eV for 29 (18%), by 1.12 eV at most, and only a higher one for 25. It found one for 1 of the 2 that had none.", "In 14 random cases with no spin in the narrower cells, VASP's r²SCAN+rVV10 gave the saddles' heights over their two ends within 0.008 eV of this program's on average (1.0% of their mean size), and 0.04 eV at worst."], "outcome": "On the lowest proposed path DFT couldn't converge this step's saddle, so the barrier is only an estimate, which may be too high or too low. The top is no stationary point: DFT relaxed it with its reacting coordinates held where PET-MAD's path was highest, and with springs on any other bond within the adsorbate that was about to part. ", "top_above_the_reactants_eV": {"clean": {"rev-vdW-DF2": 0.76, "r²SCAN+rVV10": 0.8, "optB88-vdW": 0.83, "RPBE": 1.0}}, "top_above_the_free_molecule_eV": {"clean": {"rev-vdW-DF2": 0.46, "r²SCAN+rVV10": 0.5, "optB88-vdW": 0.47, "RPBE": 1.14}}, "top_above_the_products_eV": {"clean": {"rev-vdW-DF2": 1.53, "r²SCAN+rVV10": 1.83, "optB88-vdW": 1.45, "RPBE": 1.46}}, "reaction_energy_eV": {"covered": {"r²SCAN+rVV10": -3.06, "optB88-vdW": -0.01, "RPBE": 0.18, "signs": "differ, but only by RPBE's"}, "clean": {"rev-vdW-DF2": -0.78, "r²SCAN+rVV10": -1.03, "optB88-vdW": -0.62, "RPBE": -0.46}}, "in_rev-vdW-DF2": {"apart": {"SiH3Cl*": "it lies clear of the slab", "Cl*": "Cl to 1 Si", "SiH3*": "Si to 1 Co and 1 Si; H to 1 Co"}, "at_the_top": {"bonds_to_the_slab_Å": {"Si1–Si(s)": [2.51], "Si1–Co(s)": [2.73], "H3–Si(s)": [1.75]}, "own_bonds_Å": {"Si1–H2": 1.48, "Si1–H3": 1.61, "Si1–H4": 1.48, "Si1–Cl5": 2.3}, "bader_charge_e": -0.49, "bader_charges_e": {"Si1": 2.22, "H2": -0.64, "H3": -0.71, "H4": -0.61, "Cl5": -0.76}, "work_function_eV": {"the_layer_alone": 2.62, "with_it": 2.85}, "wavenumbers_cm-1": "46i 64 94 192 204 230 413 572 757 793 843 1134 1475 2150 2218", "to_the_nearest_spectators_Å": ["H2–H(l) 2.07", "H4–O(l) 2.35", "Cl5–H(l) 2.62"], "structure_Å": "Si1 0.00 0.00 1.91; H2 0.25 -1.37 2.42; H3 1.27 0.92 1.55; H4 -1.28 0.73 1.98; Cl5 0.53 0.79 4.01; Co(s) -0.28 -0.80 -0.68; Si(s) 0.94 1.04 -0.16; H(l) 1.20 -3.21 2.32; O(l) -2.08 2.94 1.78; H(l) 2.24 2.71 4.54"}}, "notes": ["Some of the clean face's values are from a cell of another width.", "The two faces' tops are bound in unlike ways, so their difference includes a change of path.", "In RPBE the reactant lies above the free molecule at this structure, so barriers and rates from that state mean little there."], "notes_on_the_results": {"doubts": ["Cl*, with the layer, moves an atom of the slab by about 0.99 Å, so it doesn't simply lie on the face as that was cut.", "SiH3*, with the layer, moves an atom of the slab by about 0.96 Å, so it doesn't simply lie on the face as that was cut.", "The top, with the layer, moves an atom of the slab by about 0.96 Å, so it doesn't simply lie on the face as that was cut."]}, "run_times": ["a search for a fragment's layers with the learned potential PET-MAD (270 atoms): 12,859 s on 16 vCPUs (AMD EPYC).", "anneals by molecular dynamics, and relaxations with a learned potential, and not DFT (214 atoms): 112 s on one shared H100.", "relaxations with a learned potential, and not DFT (214 atoms): 5 s on one shared H100.", "rev-vdW-DF2 relaxation of a slab in our DFT code, 5 runs (214 atoms): 463 to 832 s each on 16 vCPUs (AMD EPYC).", "rev-vdW-DF2 single point on a slab in our DFT code, with a search for lower electronic states, 2 runs (214 to 219 atoms): 589 to 793 s each on 32 vCPUs (AMD EPYC).", "a search for a fragment's poses with the learned potential PET-MAD (149 atoms): 309 s on 16 vCPUs (Intel Xeon).", "a search for a step's saddles with the learned potential PET-MAD, 2 runs (149 to 219 atoms): 2,426 to 6,139 s each on 16 vCPUs (AMD EPYC, Intel Xeon).", "a search for a fragment's poses among spectators with the learned potential PET-MAD (219 atoms): 1,815 s on 16 vCPUs (Intel Xeon).", "rev-vdW-DF2 search for a saddle and its ends in our DFT code, with the learned potential PET-MAD choosing the steps (219 atoms): 5,440 s on 16 vCPUs (AMD EPYC).", "r²SCAN+rVV10 single point on a slab in our DFT code, with a search for lower electronic states, 2 runs (214 to 219 atoms): 237 to 324 s each on 32 vCPUs (AMD EPYC).", "optB88-vdW single point on a slab in our DFT code, with a search for lower electronic states, 2 runs (214 to 219 atoms): 90 to 142 s each on 32 vCPUs (AMD EPYC, Intel Xeon).", "RPBE single point on a slab in our DFT code, with a search for lower electronic states, 2 runs (214 to 219 atoms): 63 to 67 s each on 32 vCPUs (AMD EPYC).", "rev-vdW-DF2 single point on a slab in our DFT code, with a search for lower electronic states (214 atoms): 65 s on 16 vCPUs (AMD EPYC).", "rev-vdW-DF2 force constants of an adsorbate by finite differences in our DFT code (219 atoms): 870 s on 16 vCPUs (AMD EPYC)."]}